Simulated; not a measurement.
{"material": "amorphous Si₇₃Ca₁₅Al₁₂ oxynitride with 69% N", "family": "silicate glasses and oxynitrides", "design": {"base": "Si", "second": "Al", "second_percent": 12, "third": "Ca", "third_percent": 15, "fourth": null, "fourth_percent": 0, "nitrogen": 69}, "nominal_atomic_percent": {"Al": 5.15, "Ca": 6.44, "N": 39.4, "O": 17.7, "Si": 31.32}, "method": "One cell of this glass, which learned potentials quenched from the melt and DFT then relaxed. One cell's values scatter about the glass's. Springs kept the hot anions from pairing. So fast a quench leaves more disorder than a real glass has, and the composition may really crystallise or unmix. VASP then calculated the cells in r²SCAN+rVV10 at one k-point, without spin. A cell counts as relaxed if no force is over 0.15 eV/Å. A learned potential proposes how the ions follow a strain or a field, and directions in which it slides are pinned. That can leave one cell's modulus a fifth too high. The moduli are Voigt's averages, an upper bound. Neighbours are counted within 1.32 times the cation's usual distance to its three nearest anions, and their means are over the cations. The mean bond length averages each kind of bond's median. The formation energy is from the elements' crystals and molecules, whose runs had their own cutoff and k-meshes, with no correction. The electrons' responses are plain r²SCAN's. The spectrum is of independent electrons on a finer mesh, with the empty bands raised by HSE06's shift. Tauc's line is fitted where α is 30,000 to 200,000 per cm, and no gap is given where it ends well below the cells' lowest transitions. The index is at 633 nm, from ε∞ in a finite field, with that spectrum's dispersion.", "check_against_measurements": {"summary": "Against measurements on dense films and bulk glasses of oxides and oxynitrides, this method's mean error, and its root-mean-square error in a change, were: density 1% low and 5% (45 cases); Young's modulus 18% low and 21% (29 cases); index 1% high and 3% (34 cases); dielectric constant κ 3% low and 37% (76 cases); Tauc gap 13% low and 23% (31 cases, and 1 with no value). Over amorphous materials of all sorts, they were 1% high and 2% for 50 bond lengths, and 1% high and 13% for 53 coordination numbers. No formation energy or thermal conductivity was compared.", "properties": {"density": {"bar": "met", "least_change_taken_as_resolved": "12%"}, "Young's modulus": {"bar": "missed, with an error in a change of 21% (23% among films), against a bar of 11% and 64% for predicting no change", "least_change_taken_as_resolved": "26%"}, "refractive index": {"bar": "missed, with an error in a change of 4.1% among films, against a bar of 3.5% and 19% for predicting no change", "least_change_taken_as_resolved": "7%"}, "dielectric constant κ": {"bar": "missed, with an error in a change of 37% (45% among films), against a bar of 15% and 90% for predicting no change", "least_change_taken_as_resolved": "45%"}, "Tauc gap": {"bar": "missed, with an error in a change of 23%, against a bar of 9% and 39% for predicting no change", "least_change_taken_as_resolved": "26%"}, "mean bond length": {"bar": "missed, with an error in a change of 2.7% among films, against a bar of 2% and 22% for predicting no change", "least_change_taken_as_resolved": "4%"}, "mean coordination number": {"bar": "missed, with an error in a change of 13% (15% among films), against a bar of 10% and 69% for predicting no change", "least_change_taken_as_resolved": "17%"}}}, "atoms_in_the_cell": {"Al": 5, "Ca": 6, "N": 39, "O": 17, "Si": 31}, "density_g_per_cm3": 2.95, "youngs_modulus_gpa": 189.285, "mean_coordination": 4.357, "mean_bond_length_angstrom": 1.892, "formation_energy_ev_per_atom": -1.725, "bulk_modulus_gpa": 130.546, "shear_modulus_gpa": 75.212, "failures": [], "structure_from_the_learned_potential": {"cubic_cell_side_angstrom": 10.522, "positions_angstrom": {"Al": [[9.358, 4.425, 7.44], [8.033, 5.039, 1.297], [5.815, 8.682, 3.516], [3.008, 4.928, 4.305], [1.355, 3.073, 9.352]], "Ca": [[0.72, 5.887, 1.535], [1.38, 1.593, 6.369], [4.221, 6.414, 1.63], [0.232, 8.892, 7.55], [4.419, 2.791, 5.79], [5.469, 10.231, 0.85]], "N": [[4.293, 1.305, 10.341], [7.352, 9.947, 8.03], [9.115, 5.557, 5.919], [9.169, 6.276, 0.774], [8.843, 8.493, 5.889], [2.742, 0.635, 8.038], [4.768, 4.635, 3.798], [0.655, 7.531, 9.546], [1.755, 2.172, 0.439], [4.584, 6.967, 7.365], [6.955, 0.376, 5.693], [3.124, 0.497, 4.949], [9.721, 5.867, 8.539], [2.191, 5.944, 7.745], [7.231, 6.866, 7.694], [6.612, 6.447, 5.362], [7.621, 0.258, 0.531], [2.172, 10.48, 2.141], [2.153, 7.736, 1.31], [8.402, 3.104, 1.363], [5.68, 4.364, 6.969], [0.929, 1.713, 3.707], [9.345, 1.163, 9.534], [3.276, 8.501, 9.297], [8.579, 1.434, 3.652], [8.115, 2.983, 7.575], [7.715, 4.945, 3.294], [3.16, 3.251, 8.544], [3.641, 2.111, 2.676], [9.698, 0.502, 6.905], [8.67, 8.521, 9.461], [0.158, 3.043, 7.912], [1.57, 4.855, 9.927], [4.521, 3.73, 1.125], [2.549, 8.676, 6.606], [4.328, 5.716, 9.737], [6.412, 2.549, 3.501], [5.433, 1.749, 7.723], [9.904, 3.949, 3.745]], "O": [[5.815, 6.942, 2.975], [2.365, 8.588, 3.929], [1.175, 9.933, 10.303], [5.866, 8.086, 9.62], [4.889, 9.685, 7.462], [2.984, 6.356, 5.194], [1.863, 4.582, 2.981], [10.15, 0.827, 1.534], [6.423, 5.464, 0.773], [9.726, 6.933, 3.745], [6.014, 10.465, 3.13], [6.292, 3.587, 9.484], [7.652, 8.643, 3.508], [4.782, 8.781, 4.932], [10.112, 9.696, 3.729], [2.129, 3.555, 5.128], [4.375, 8.763, 2.186]], "Si": [[5.892, 6.006, 6.857], [3.314, 9.608, 7.908], [3.897, 1.7, 8.751], [1.86, 8.417, 10.327], [8.693, 1.578, 0.63], [6.466, 3.213, 7.894], [3.477, 2.297, 0.897], [10.061, 0.744, 3.258], [9.093, 8.44, 4.09], [2.574, 1.025, 3.455], [3.031, 6.968, 6.661], [8.083, 6.893, 6.207], [9.404, 1.9, 7.966], [4.967, 3.226, 2.782], [8.341, 10.137, 6.453], [2.746, 8.878, 2.384], [8.173, 3.107, 3.113], [4.512, 7.307, 9.033], [9.178, 5.403, 4.236], [8.34, 10.253, 9.631], [0.985, 3.434, 3.849], [3.009, 4.888, 8.921], [6.022, 0.262, 7.171], [3.283, 9.325, 5.086], [6.923, 0.944, 3.978], [6.214, 5.693, 3.898], [9.484, 7.013, 9.873], [1.239, 0.623, 0.863], [7.187, 8.231, 8.644], [0.863, 5.974, 8.831], [5.446, 4.531, 10.45]]}}, "structure_relaxed_by_dft": {"cubic_cell_side_angstrom": 10.513, "positions_angstrom": {"Al": [[9.357, 4.419, 7.427], [8.026, 5.03, 1.288], [5.812, 8.676, 3.514], [3.017, 4.927, 4.298], [1.361, 3.069, 9.34]], "Ca": [[0.728, 5.85, 1.516], [1.375, 1.587, 6.367], [4.226, 6.406, 1.639], [0.232, 8.881, 7.556], [4.41, 2.779, 5.789], [5.46, 10.223, 0.869]], "N": [[4.296, 1.301, 10.332], [7.341, 9.942, 8.027], [9.119, 5.54, 5.905], [9.175, 6.263, 0.776], [8.85, 8.484, 5.893], [2.733, 0.642, 8.031], [4.773, 4.637, 3.786], [0.648, 7.518, 9.538], [1.752, 2.167, 0.431], [4.581, 6.973, 7.363], [6.95, 0.368, 5.686], [3.121, 0.498, 4.953], [9.708, 5.866, 8.521], [2.191, 5.943, 7.739], [7.227, 6.861, 7.692], [6.617, 6.434, 5.361], [7.611, 0.246, 0.552], [2.164, 10.473, 2.137], [2.14, 7.721, 1.313], [8.388, 3.109, 1.355], [5.662, 4.365, 6.949], [0.931, 1.71, 3.717], [9.321, 1.166, 9.526], [3.262, 8.497, 9.293], [8.574, 1.439, 3.65], [8.108, 2.983, 7.562], [7.71, 4.932, 3.289], [3.157, 3.246, 8.531], [3.635, 2.109, 2.674], [9.696, 0.499, 6.903], [8.664, 8.514, 9.448], [0.163, 3.037, 7.907], [1.568, 4.85, 9.913], [4.514, 3.726, 1.116], [2.546, 8.674, 6.603], [4.324, 5.716, 9.73], [6.406, 2.544, 3.484], [5.432, 1.756, 7.714], [9.914, 3.952, 3.718]], "O": [[5.825, 6.943, 2.967], [2.358, 8.586, 3.931], [1.144, 9.914, 10.302], [5.86, 8.083, 9.619], [4.88, 9.688, 7.463], [2.983, 6.349, 5.191], [1.881, 4.576, 2.972], [10.139, 0.835, 1.538], [6.414, 5.465, 0.784], [9.712, 6.93, 3.742], [6.002, 10.456, 3.128], [6.282, 3.595, 9.466], [7.642, 8.649, 3.528], [4.778, 8.765, 4.932], [10.106, 9.685, 3.712], [2.146, 3.548, 5.122], [4.364, 8.745, 2.189]], "Si": [[5.885, 6.011, 6.852], [3.304, 9.605, 7.908], [3.896, 1.699, 8.745], [1.848, 8.405, 10.321], [8.669, 1.581, 0.627], [6.461, 3.218, 7.876], [3.47, 2.292, 0.893], [10.056, 0.747, 3.261], [9.09, 8.437, 4.095], [2.572, 1.022, 3.456], [3.028, 6.968, 6.657], [8.091, 6.876, 6.209], [9.396, 1.899, 7.959], [4.961, 3.222, 2.77], [8.339, 10.126, 6.448], [2.733, 8.868, 2.382], [8.16, 3.104, 3.107], [4.502, 7.307, 9.032], [9.178, 5.391, 4.224], [8.325, 10.24, 9.637], [0.997, 3.43, 3.842], [3.009, 4.882, 8.908], [6.017, 0.268, 7.158], [3.281, 9.319, 5.088], [6.919, 0.945, 3.975], [6.218, 5.692, 3.893], [9.47, 7.004, 9.861], [1.229, 0.623, 0.861], [7.177, 8.226, 8.64], [0.859, 5.964, 8.818], [5.44, 4.535, 10.44]]}}, "run_times": ["melt and quench on the learned potential PET-MAD-S 1.6 (with VASP's single points, to correct its pressure), 6 runs (98 to 100 atoms): 5,973 to 8,558 s each on 4 vCPUs (AMD EPYC).", "r²SCAN+rVV10 relaxation in VASP, 6 runs (98 to 100 atoms): 262 to 1,147 s each on 16 vCPUs (AMD EPYC, Intel Xeon).", "r²SCAN response to a field in VASP, 4 runs (98 to 100 atoms): 776 to 1,429 s each on 16 vCPUs (AMD EPYC, Intel Xeon).", "r²SCAN+rVV10 force constants in VASP, 4 runs (98 to 100 atoms): 511 to 757 s each on 16 vCPUs (AMD EPYC).", "r²SCAN+rVV10 elastic constants in VASP, 6 runs (98 to 100 atoms): 578 to 1,106 s each on 16 vCPUs (AMD EPYC, Intel Xeon).", "HSE06 levels in VASP, 4 runs (98 to 100 atoms): 126 to 165 s each on 16 vCPUs (AMD EPYC, Intel Xeon).", "r²SCAN optical spectrum in VASP, 4 runs (98 to 100 atoms): 466 to 779 s each on 16 vCPUs (AMD EPYC, Intel Xeon)."]}